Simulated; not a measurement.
{"material": "CdS₀.₉₃₇₅Se₀.₀₆₂₅/In₀.₂₅Al₀.₇₅As on MgS₀.₈₁₂₅Te₀.₁₈₇₅(110)", "family": "junctions between semiconductors of different families", "design": {"substrate": "MgS0.8125Te0.1875", "face": "110", "first": "CdS0.9375Se0.0625", "second": "In0.25Al0.75As"}, "junction": "CdS₀.₉₃₇₅Se₀.₀₆₂₅/In₀.₂₅Al₀.₇₅As on MgS₀.₈₁₂₅Te₀.₁₈₇₅(110)", "substrate": "MgS0.8125Te0.1875", "face": "110", "method": "VASP. Each layer is strained to the substrate's lattice and relaxed in r²SCAN+rVV10. Its band edges are HSE06's, plus the shift that spin–orbit coupling gives the valence edge in r²SCAN. A superlattice of the two, relaxed in r²SCAN, lines them up. An alloy's conduction edge is the centre of its lowest unfolded valley. Its valence edge comes from the centre of its cell's three top levels, split again by the standard three-band formula, with its parents' calculated splitting under this strain and the cell's own strength of spin–orbit coupling.", "check_against_measurements": {"summary": "Against 14 measured junctions between families, the barrier for holes missed by 0.38 eV on average and by up to 0.75. Ten have germanium or its tin alloy as one side, six of them from one laboratory, and all ten steps came out too large in size. Only two join a III–V to a II–VI, and both came out about 0.2 eV too small. The other two, with silicon and copper chloride, came out 0.6 eV too small, and silicon-rich layers were left out of these rules after that was seen. Ten were measured on (001), where the offset depends on the interface's make-up, and all were calculated on (110). Barriers for electrons missed by 0.34 on average, their changes were no better than predicting none, and the gaps weren't scored.", "properties": {"barrier for holes": {"bar": "missed, with values 0.38 eV off on average against a bar of 0.34, though its error in a change is 0.17 where predicting no change has 0.49", "least_change_taken_as_resolved": "0.65 eV"}}, "failed": {"barrier for electrons": "an error in a change of 0.34 eV, against a bar of 0.17 and 0.33 for predicting no change"}}, "limits": "The atoms are at rest and the interfaces abrupt. Each layer is taken as coherent and uniform, whether or not it could be grown so. This method's gaps are mostly too small, by up to about 0.3 eV in cubic III–V compounds, 0.5 in cubic II–VI ones and 0.9 in ZnO, so it can close a narrow gap that is really open. Real interfaces between families mix and dope each other, which is left out. Against the centre of the top levels in cells of 256 atoms, in r²SCAN without spin–orbit coupling, an alloy's valence edge was mostly within 0.04 eV, but up to 0.12 too low in alloys of very unlike anions, whose highest, partly localised level lay up to 0.18 above it. The small cell also mixes the valleys, so the conduction edge can lie 0.3 eV above the cell's lowest level, and is then uncertain by about 0.1.", "definition": "A barrier is the step in energy that a carrier meets in passing from the first layer into the second, as the mean of the superlattice's two interfaces. For electrons it is the second layer's conduction edge less the first's, and for holes the first layer's valence edge less the second's.", "barriers_eV": {"HSE06": {"electrons": 1.019, "holes": -1.041}, "HSE06 with spin–orbit coupling": {"electrons": 1.019, "holes": -1.107}}, "alignment_as_calculated": "of type II, with electrons in the first layer and holes in the second, whose edges lie 0.92 eV apart", "first_layer": {"material": "CdS0.9375Se0.0625", "cell": "one special quasirandom structure of 32 atoms", "unstrained_a_by_Vegards_law_A": 5.878, "mean_strain_in_plane_percent": -1.36, "strain_along_growth_axis_percent": 1.51, "mean_tensile_stress_in_plane_GPa": -1.1, "mean_bond_lengths_A": {"Cd–S": 2.53, "Cd–Se": 2.617}, "band_gap_eV": {"HSE06": 2.042, "HSE06 with spin–orbit coupling": 2.024}, "HSE06_valleys_above_conduction_edge_eV": {"Γ": [0.0], "L": [2.04, 2.04, 1.85, 1.85], "X": [2.32, 2.32, 2.2], "Δ": [2.42, 2.42, 2.32]}, "splitting_of_top_two_valence_bands_from_its_parents_under_this_strain_eV": 0.042, "small_cells_own_highest_level_above_the_valence_edge_eV": 0.002, "structure_before_relaxing": {"cell_A": [[8.2, 0.0, 0.0], [0.0, 11.596, 0.0], [0.0, 0.0, 8.381]], "symbols": ["Cd", "S", "Cd", "S", "Cd", "S", "Cd", "S", "Cd", "S", "Cd", "S", "Cd", "S", "Cd", "S", "Cd", "S", "Cd", "S", "Cd", "S", "Cd", "S", "Cd", "S", "Cd", "S", "Cd", "S", "Cd", "Se"], "positions_A": [[0.0, 0.0, 1.048], [0.0, 1.45, 3.143], [2.05, 2.899, 3.143], [2.05, 4.348, 1.048], [0.0, 0.0, 5.238], [0.0, 1.45, 7.334], [2.05, 2.899, 7.334], [2.05, 4.348, 5.238], [0.0, 5.798, 1.048], [0.0, 7.248, 3.143], [2.05, 8.697, 3.143], [2.05, 10.146, 1.048], [0.0, 5.798, 5.238], [0.0, 7.248, 7.334], [2.05, 8.697, 7.334], [2.05, 10.146, 5.238], [4.1, 0.0, 1.048], [4.1, 1.45, 3.143], [6.15, 2.899, 3.143], [6.15, 4.348, 1.048], [4.1, 0.0, 5.238], [4.1, 1.45, 7.334], [6.15, 2.899, 7.334], [6.15, 4.348, 5.238], [4.1, 5.798, 1.048], [4.1, 7.248, 3.143], [6.15, 8.697, 3.143], [6.15, 10.146, 1.048], [4.1, 5.798, 5.238], [4.1, 7.248, 7.334], [6.15, 8.697, 7.334], [6.15, 10.146, 5.238]]}, "structure_after_relaxing": {"cell_A": [[8.2, 0.0, 0.0], [0.0, 11.596, 0.0], [0.0, 0.0, 8.439]], "symbols": ["Cd", "S", "Cd", "S", "Cd", "S", "Cd", "S", "Cd", "S", "Cd", "S", "Cd", "S", "Cd", "S", "Cd", "S", "Cd", "S", "Cd", "S", "Cd", "S", "Cd", "S", "Cd", "S", "Cd", "S", "Cd", "Se"], "positions_A": [[0.005, 0.02, 1.055], [0.008, 1.448, 3.15], [2.05, 2.937, 3.161], [2.05, 4.327, 1.055], [0.057, 0.077, 5.274], [0.008, 1.448, 7.398], [2.05, 2.937, 7.387], [2.05, 4.332, 5.274], [0.004, 5.8, 1.055], [0.016, 7.209, 3.157], [2.05, 8.719, 3.163], [2.05, 10.126, 1.055], [-0.002, 5.817, 5.274], [0.016, 7.209, 7.392], [2.05, 8.719, 7.385], [2.05, 10.121, 5.274], [4.095, 0.02, 1.055], [4.092, 1.448, 3.15], [6.15, 2.921, 3.166], [6.15, 4.326, 1.055], [4.042, 0.077, 5.274], [4.092, 1.448, 7.398], [6.15, 2.921, 7.382], [6.15, 4.329, 5.274], [4.096, 5.8, 1.055], [4.084, 7.209, 3.157], [6.15, 8.659, 3.103], [6.15, 10.137, 1.055], [4.102, 5.817, 5.274], [4.084, 7.209, 7.391], [6.15, 8.659, 7.446], [6.15, 10.123, 5.274]]}}, "second_layer": {"material": "In0.25Al0.75As", "cell": "one special quasirandom structure of 32 atoms", "unstrained_a_by_Vegards_law_A": 5.771, "mean_strain_in_plane_percent": 0.47, "strain_along_growth_axis_percent": -0.41, "mean_tensile_stress_in_plane_GPa": 0.9, "mean_bond_lengths_A": {"Al–As": 2.469, "In–As": 2.613}, "band_gap_eV": {"HSE06": 2.019, "HSE06 with spin–orbit coupling": 1.936}, "HSE06_valleys_above_conduction_edge_eV": {"X": [0.04, 0.02, 0.0], "Γ": [0.05], "Δ": [0.14, 0.14, 0.1], "L": [0.35, 0.36, 0.42, 0.43]}, "splitting_of_top_two_valence_bands_from_its_parents_under_this_strain_eV": 0.038, "small_cells_own_highest_level_above_the_valence_edge_eV": 0.017, "structure_before_relaxing": {"cell_A": [[8.2, 0.0, 0.0], [0.0, 11.596, 0.0], [0.0, 0.0, 8.139]], "symbols": ["In", "As", "In", "As", "Al", "As", "Al", "As", "Al", "As", "In", "As", "Al", "As", "Al", "As", "Al", "As", "In", "As", "Al", "As", "Al", "As", "Al", "As", "Al", "As", "Al", "As", "Al", "As"], "positions_A": [[0.0, 0.0, 1.017], [0.0, 1.45, 3.052], [2.05, 2.899, 3.052], [2.05, 4.348, 1.017], [0.0, 0.0, 5.087], [0.0, 1.45, 7.121], [2.05, 2.899, 7.121], [2.05, 4.348, 5.087], [0.0, 5.798, 1.017], [0.0, 7.248, 3.052], [2.05, 8.697, 3.052], [2.05, 10.146, 1.017], [0.0, 5.798, 5.087], [0.0, 7.248, 7.121], [2.05, 8.697, 7.121], [2.05, 10.146, 5.087], [4.1, 0.0, 1.017], [4.1, 1.45, 3.052], [6.15, 2.899, 3.052], [6.15, 4.348, 1.017], [4.1, 0.0, 5.087], [4.1, 1.45, 7.121], [6.15, 2.899, 7.121], [6.15, 4.348, 5.087], [4.1, 5.798, 1.017], [4.1, 7.248, 3.052], [6.15, 8.697, 3.052], [6.15, 10.146, 1.017], [4.1, 5.798, 5.087], [4.1, 7.248, 7.121], [6.15, 8.697, 7.121], [6.15, 10.146, 5.087]]}, "structure_after_relaxing": {"cell_A": [[8.2, 0.0, 0.0], [0.0, 11.596, 0.0], [0.0, 0.0, 8.128]], "symbols": ["In", "As", "In", "As", "Al", "As", "Al", "As", "Al", "As", "In", "As", "Al", "As", "Al", "As", "Al", "As", "In", "As", "Al", "As", "Al", "As", "Al", "As", "Al", "As", "Al", "As", "Al", "As"], "positions_A": [[-0.021, -0.033, 0.961], [-0.0, 1.363, 3.144], [2.072, 2.921, 3.06], [2.051, 4.44, 0.92], [-0.017, -0.026, 5.134], [-0.007, 1.564, 7.013], [2.067, 2.929, 7.097], [2.059, 4.462, 5.175], [-0.014, 5.82, 0.972], [-0.097, 7.167, 3.049], [2.063, 8.666, 3.071], [2.148, 10.125, 0.911], [-0.015, 5.824, 5.124], [0.0, 7.296, 7.112], [2.064, 8.674, 7.095], [2.048, 10.213, 5.193], [4.119, -0.03, 0.967], [4.101, 1.276, 3.045], [6.128, 2.921, 3.061], [6.149, 4.417, 0.908], [4.115, -0.028, 5.127], [4.112, 1.477, 7.111], [6.136, 2.92, 7.098], [6.14, 4.44, 5.189], [4.114, 5.817, 0.968], [4.197, 7.142, 3.055], [6.135, 8.662, 3.068], [6.05, 10.037, 1.009], [4.113, 5.818, 5.121], [4.099, 7.273, 7.097], [6.135, 8.672, 7.098], [6.149, 10.125, 5.096]]}}, "superlattice_before_relaxing": {"cell_A": [[8.2, 0.0, 0.0], [0.0, 11.596, 0.0], [0.0, 0.0, 33.133]], "symbols": ["Cd", "S", "Cd", "S", "Cd", "S", "Cd", "S", "Cd", "S", "Cd", "S", "Cd", "S", "Cd", "S", "Cd", "S", "Cd", "S", "Cd", "S", "Cd", "S", "Cd", "S", "Cd", "S", "Cd", "S", "Cd", "Se", "Cd", "S", "Cd", "S", "Cd", "S", "Cd", "S", "Cd", "S", "Cd", "S", "Cd", "S", "Cd", "S", "Cd", "S", "Cd", "S", "Cd", "S", "Cd", "S", "Cd", "S", "Cd", "S", "Cd", "S", "Cd", "Se", "In", "As", "In", "As", "Al", "As", "Al", "As", "Al", "As", "In", "As", "Al", "As", "Al", "As", "Al", "As", "In", "As", "Al", "As", "Al", "As", "Al", "As", "Al", "As", "Al", "As", "Al", "As", "In", "As", "In", "As", "Al", "As", "Al", "As", "Al", "As", "In", "As", "Al", "As", "Al", "As", "Al", "As", "In", "As", "Al", "As", "Al", "As", "Al", "As", "Al", "As", "Al", "As", "Al", "As"], "positions_A": [[0.005, 0.02, 1.055], [0.008, 1.448, 3.15], [2.05, 2.937, 3.161], [2.05, 4.327, 1.055], [0.057, 0.077, 5.274], [0.008, 1.448, 7.398], [2.05, 2.937, 7.387], [2.05, 4.332, 5.274], [0.004, 5.8, 1.055], [0.016, 7.209, 3.157], [2.05, 8.719, 3.163], [2.05, 10.126, 1.055], [8.198, 5.817, 5.274], [0.016, 7.209, 7.392], [2.05, 8.719, 7.385], [2.05, 10.121, 5.274], [4.095, 0.02, 1.055], [4.092, 1.448, 3.15], [6.15, 2.921, 3.166], [6.15, 4.326, 1.055], [4.042, 0.077, 5.274], [4.092, 1.448, 7.398], [6.15, 2.921, 7.382], [6.15, 4.329, 5.274], [4.096, 5.8, 1.055], [4.084, 7.209, 3.157], [6.15, 8.659, 3.103], [6.15, 10.137, 1.055], [4.102, 5.817, 5.274], [4.084, 7.209, 7.391], [6.15, 8.659, 7.446], [6.15, 10.123, 5.274], [0.005, 0.02, 9.493], [0.008, 1.448, 11.589], [2.05, 2.937, 11.6], [2.05, 4.327, 9.493], [0.057, 0.077, 13.713], [0.008, 1.448, 15.836], [2.05, 2.937, 15.825], [2.05, 4.332, 13.713], [0.004, 5.8, 9.493], [0.016, 7.209, 11.595], [2.05, 8.719, 11.602], [2.05, 10.126, 9.493], [8.198, 5.817, 13.713], [0.016, 7.209, 15.83], [2.05, 8.719, 15.824], [2.05, 10.121, 13.713], [4.095, 0.02, 9.493], [4.092, 1.448, 11.589], [6.15, 2.921, 11.605], [6.15, 4.326, 9.493], [4.042, 0.077, 13.713], [4.092, 1.448, 15.836], [6.15, 2.921, 15.821], [6.15, 4.329, 13.713], [4.096, 5.8, 9.493], [4.084, 7.209, 11.595], [6.15, 8.659, 11.541], [6.15, 10.137, 9.493], [4.102, 5.817, 13.713], [4.084, 7.209, 15.83], [6.15, 8.659, 15.884], [6.15, 10.123, 13.713], [8.179, 11.563, 17.838], [8.2, 1.363, 20.021], [2.072, 2.921, 19.937], [2.051, 4.44, 17.797], [8.182, 11.57, 22.011], [8.192, 1.564, 23.89], [2.067, 2.929, 23.974], [2.059, 4.462, 22.053], [8.186, 5.82, 17.849], [8.103, 7.167, 19.926], [2.063, 8.666, 19.949], [2.148, 10.125, 17.788], [8.185, 5.824, 22.001], [0.0, 7.296, 23.989], [2.064, 8.674, 23.972], [2.048, 10.213, 22.07], [4.119, 11.566, 17.844], [4.101, 1.276, 19.922], [6.128, 2.921, 19.939], [6.149, 4.417, 17.785], [4.115, 11.568, 22.004], [4.112, 1.477, 23.988], [6.136, 2.92, 23.975], [6.14, 4.44, 22.066], [4.114, 5.817, 17.845], [4.197, 7.142, 19.932], [6.135, 8.662, 19.945], [6.05, 10.037, 17.886], [4.113, 5.818, 21.998], [4.099, 7.273, 23.974], [6.135, 8.672, 23.975], [6.149, 10.125, 21.973], [8.179, 11.563, 25.966], [8.2, 1.363, 28.149], [2.072, 2.921, 28.066], [2.051, 4.44, 25.925], [8.182, 11.57, 30.139], [8.192, 1.564, 32.018], [2.067, 2.929, 32.102], [2.059, 4.462, 30.181], [8.186, 5.82, 25.977], [8.103, 7.167, 28.054], [2.063, 8.666, 28.077], [2.148, 10.125, 25.916], [8.185, 5.824, 30.129], [0.0, 7.296, 32.118], [2.064, 8.674, 32.1], [2.048, 10.213, 30.198], [4.119, 11.566, 25.972], [4.101, 1.276, 28.05], [6.128, 2.921, 28.067], [6.149, 4.417, 25.914], [4.115, 11.568, 30.132], [4.112, 1.477, 32.116], [6.136, 2.92, 32.103], [6.14, 4.44, 30.194], [4.114, 5.817, 25.973], [4.197, 7.142, 28.061], [6.135, 8.662, 28.073], [6.05, 10.037, 26.014], [4.113, 5.818, 30.126], [4.099, 7.273, 32.103], [6.135, 8.672, 32.104], [6.149, 10.125, 30.101]]}, "superlattice_after_relaxing": {"cell_A": [[8.2, 0.0, 0.0], [0.0, 11.596, 0.0], [0.0, 0.0, 33.133]], "symbols": ["Cd", "S", "Cd", "S", "Cd", "S", "Cd", "S", "Cd", "S", "Cd", "S", "Cd", "S", "Cd", "S", "Cd", "S", "Cd", "S", "Cd", "S", "Cd", "S", "Cd", "S", "Cd", "S", "Cd", "S", "Cd", "Se", "Cd", "S", "Cd", "S", "Cd", "S", "Cd", "S", "Cd", "S", "Cd", "S", "Cd", "S", "Cd", "S", "Cd", "S", "Cd", "S", "Cd", "S", "Cd", "S", "Cd", "S", "Cd", "S", "Cd", "S", "Cd", "Se", "In", "As", "In", "As", "Al", "As", "Al", "As", "Al", "As", "In", "As", "Al", "As", "Al", "As", "Al", "As", "In", "As", "Al", "As", "Al", "As", "Al", "As", "Al", "As", "Al", "As", "Al", "As", "In", "As", "In", "As", "Al", "As", "Al", "As", "Al", "As", "In", "As", "Al", "As", "Al", "As", "Al", "As", "In", "As", "Al", "As", "Al", "As", "Al", "As", "Al", "As", "Al", "As", "Al", "As"], "positions_A": [[0.007, -0.0, 0.939], [0.01, 1.276, 3.148], [2.052, 2.764, 3.105], [2.052, 4.183, 0.965], [0.051, -0.11, 5.26], [0.008, 1.275, 7.369], [2.053, 2.765, 7.339], [2.051, 4.159, 5.221], [0.005, 5.773, 0.893], [0.013, 7.018, 3.126], [2.05, 8.522, 3.122], [2.05, 10.001, 1.016], [8.196, 5.646, 5.259], [0.014, 7.031, 7.38], [2.05, 8.541, 7.337], [2.051, 9.941, 5.223], [4.09, 0.007, 0.905], [4.089, 1.267, 3.132], [6.146, 2.736, 3.128], [6.147, 4.191, 1.004], [4.049, -0.105, 5.26], [4.093, 1.266, 7.385], [6.148, 2.747, 7.338], [6.149, 4.154, 5.228], [4.094, 5.776, 0.899], [4.087, 7.019, 3.129], [6.149, 8.474, 3.001], [6.148, 10.016, 0.942], [4.103, 5.646, 5.258], [4.086, 7.034, 7.373], [6.15, 8.493, 7.387], [6.149, 9.93, 5.191], [0.003, -0.158, 9.461], [0.008, 1.267, 11.554], [2.055, 2.752, 11.555], [2.053, 4.151, 9.454], [0.056, -0.099, 13.686], [0.009, 1.382, 15.755], [2.063, 2.912, 15.915], [2.058, 4.144, 13.671], [0.006, 5.63, 9.493], [0.018, 7.028, 11.61], [2.05, 8.543, 11.54], [2.052, 9.952, 9.441], [8.203, 5.62, 13.732], [0.009, 7.057, 15.888], [2.065, 8.611, 15.812], [2.052, 9.946, 13.647], [4.098, -0.151, 9.496], [4.094, 1.252, 11.617], [6.147, 2.734, 11.542], [6.149, 4.154, 9.447], [4.054, -0.109, 13.766], [4.109, 1.3, 15.932], [6.149, 2.894, 15.856], [6.147, 4.154, 13.638], [4.096, 5.632, 9.483], [4.087, 7.037, 11.591], [6.155, 8.49, 11.512], [6.149, 9.954, 9.453], [4.101, 5.625, 13.7], [4.092, 7.024, 15.867], [6.135, 8.578, 15.965], [6.157, 9.93, 13.706], [8.185, 11.62, 17.907], [8.198, 1.532, 20.019], [2.076, 3.084, 19.997], [2.05, 4.601, 17.88], [8.182, 11.735, 22.022], [8.192, 1.727, 23.909], [2.065, 3.093, 24.019], [2.056, 4.629, 22.104], [8.186, 5.913, 17.889], [8.101, 7.333, 19.925], [2.064, 8.828, 19.983], [2.158, 10.242, 17.799], [8.184, 5.99, 22.01], [-0.001, 7.461, 24.001], [2.063, 8.84, 24.014], [2.047, 10.376, 22.105], [4.107, 11.662, 17.878], [4.098, 1.435, 19.92], [6.121, 3.087, 19.979], [6.15, 4.563, 17.831], [4.114, 11.731, 22.011], [4.11, 1.641, 23.995], [6.135, 3.084, 24.019], [6.139, 4.604, 22.108], [4.114, 5.907, 17.88], [4.196, 7.303, 19.933], [6.131, 8.822, 20.015], [6.032, 10.177, 17.983], [4.111, 5.983, 22.01], [4.098, 7.438, 23.992], [6.134, 8.837, 24.021], [6.149, 10.291, 22.028], [8.179, 11.731, 25.994], [8.199, 1.537, 28.179], [2.073, 3.098, 28.133], [2.049, 4.6, 25.973], [8.18, 11.735, 30.16], [8.191, 1.655, 32.078], [2.048, 3.011, 32.124], [2.051, 4.635, 30.268], [8.186, 5.983, 25.986], [8.102, 7.329, 28.055], [2.066, 8.825, 28.148], [2.147, 10.282, 25.971], [8.184, 6.001, 30.13], [0.001, 7.481, 32.072], [2.049, 8.832, 32.174], [2.05, 10.387, 30.274], [4.115, 11.731, 25.978], [4.099, 1.451, 28.044], [6.126, 3.099, 28.145], [6.149, 4.576, 25.966], [4.116, 11.735, 30.109], [4.108, 1.66, 32.032], [6.151, 3.017, 32.167], [6.147, 4.611, 30.3], [4.112, 5.979, 25.989], [4.197, 7.293, 28.078], [6.131, 8.819, 28.107], [6.047, 10.204, 26.055], [4.113, 5.995, 30.159], [4.097, 7.487, 32.084], [6.149, 8.828, 32.112], [6.148, 10.295, 30.125]]}, "run_times": ["r²SCAN+rVV10 relaxation of a strained layer in VASP, 2 runs (32 atoms): 1,576 to 2,602 s each on 16 vCPUs (AMD EPYC).", "r²SCAN and HSE06 levels of a strained layer in VASP, 2 runs (32 atoms): 649 to 2,236 s each on 16 vCPUs (AMD EPYC).", "r²SCAN levels of a strained layer, without and with spin–orbit coupling, in VASP, 2 runs (32 atoms): 612 to 880 s each on 16 vCPUs (AMD EPYC).", "r²SCAN relaxation of the superlattice in VASP (128 atoms): 2,589 s on 60 vCPUs (AMD EPYC)."]}